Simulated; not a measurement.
{"formula": "Li8SiO6", "space_group": "P6_3cm", "property": "band gap", "method": {"name": "HSE06, without phonons or spin–orbit coupling, but for the values that name the coupling", "program": "dft"}, "values": {"band_gap_eV": 6.46, "gap_type": "direct", "valence_top_at": "Γ", "conduction_bottom_at": "Γ", "least_direct_gap_eV": 6.46, "band_gap_with_spin_orbit_eV": 6.45}, "structure": {"cell": {"a": 5.389, "c": 10.572}, "sites": [["Li", "4b", "1/3", "2/3", 0], ["Li", "6c", 0.3087, 0, 0.1416], ["Li", "6c", 0.3931, 0, 0.7822], ["Si", "2a", 0, 0, 0.4122], ["O", "2a", 0, 0, 0.2545], ["O", "4b", "1/3", "2/3", 0.1921], ["O", "6c", 0.2887, 0, 0.9587]], "relaxed_in": "r²SCAN", "starting_structure": "a measured one from the Crystallography Open Database"}, "ground_state": {"method": "r²SCAN", "program": "dft", "energy_above_hull_meV_per_atom": 0, "band_gap_eV": 5.4, "magnetic_order": "none"}, "notes_on_the_results": {"notes": ["The gap with spin–orbit coupling is HSE06's, less the 0.01 eV that the coupling takes from the gap in r²SCAN on this structure."], "on_the_method": {"known_error": "In our tests on 19 crystals other than halides to which it gave over 6 eV, HSE06 missed the measured gap, mostly an edge of absorption, by 0.65 eV on average, and was usually too narrow."}}, "run_times": {"this_property": ["HSE06 single point with band energies (30 atoms, 32 k-points, bands at 2 k-points): 26 s on 16 vCPUs (AMD EPYC).", "r²SCAN+SOC single point with band energies (30 atoms, 75 k-points, with a search for the band edges over many further k-points): 45 s on 16 vCPUs (AMD EPYC).", "Together these used 19 vCPU-minutes.", "Of these, the runs added for a study of the band edges with spin–orbit coupling (methods run: r²SCAN+SOC) used 12 vCPU-minutes.", "A calculation may also rest on runs that weren't added for it."]}}